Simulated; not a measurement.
{"formula": "Y12Co6Zn", "space_group": "Im-3", "property": "electric field gradients and quadrupole couplings", "method": {"name": "r²SCAN", "program": "dft", "known_error": "In our tests on 74 crystals, none a known magnet or with a U, 83 quadrupole couplings lay typically 10% from the measured ones, but small ones can be far off, and in four salts with nearly degenerate d orbitals Fe's Mössbauer splittings were mostly 1.6 to 3 times too large."}, "notes": ["The gradients are for atoms at rest. Vzz is the tensor's principal value of largest size. A coupling is the size of eQVzz/h, for the isotope's tabulated quadrupole moment Q (Stone, IAEA, INDC(NDS)-0833, 2021).", "The gradients are those of the magnetic state, whose order, uneven filling of the orbitals or slight distortion can give a site a gradient or an asymmetry that the structure's symmetry forbids. Where it makes a site's atoms differ, the largest is given. An NQR line leaves out the hyperfine field of that order, which would split it.", "The remaining notes are on the crystal's structure and ground state.", "r²SCAN puts the magnetic metals Cr, Fe and Co too low in energy beside many of their compounds, so one that has been made can seem unstable, most of all where that element is among its competing phases.", "r²SCAN can give a metal moments that are too large, or that the real one lacks, and can choose the wrong order."], "caution": "Some of these results are doubtful; see the notes after them.", "values": {"sites": {"Y": {"Vzz_1e21_V_per_m2": -4.06, "asymmetry": 0.73}, "Co": {"Vzz_1e21_V_per_m2": 4.47, "asymmetry": 0.98, "isotope": "59Co", "quadrupole_coupling_size_MHz": 45.4, "highest_NQR_line_MHz": 8.72}, "Zn": {"Vzz_1e21_V_per_m2": 0.0}}}, "structure": {"cell": {"a": 9.694}, "sites": [["Y", "24g", 0, 0.1906, 0.3006], ["Co", "12e", 0.1119, 0, 0.5], ["Zn", "2a", 0, 0, 0]], "relaxed_in": "r²SCAN", "starting_structure": "a calculated one from the Alexandria database"}, "ground_state": {"method": "r²SCAN", "program": "dft", "energy_above_hull_meV_per_atom": 40, "magnetic_order": "ferrimagnetic"}, "notes_on_the_results": {"notes": ["By Löwdin's projections, Co's d orbitals hold 7.95 electrons, and dxy + dx²−y² − (dxz + dyz)/2 − dz² is +0.15, with z along the axis of Vzz. These counts move charge from anions to cations, so they compare only between sites with like neighbours, and to about 0.03 electron. A positive imbalance makes Vzz more positive, but uneven p orbitals, which aren't counted, often outweigh it.", "At Y, a coarser mesh of k-points may change the gradient by up to a quarter, or by 0.04 × 10²¹ V/m² where it is small.", "Where the asymmetry is near 1, Vzz's sign and axis say little."]}, "run_times": {"this_property": ["r²SCAN single point with electric field gradients, 2 runs (19 atoms, spin-polarised): 55 s (6×6×6 k-mesh) and 75 s (8×8×8 k-mesh) on 16 vCPUs (AMD EPYC).", "r²SCAN single point (19 atoms, 6×6×6 k-mesh, spin-polarised): 69 s on 16 vCPUs (AMD EPYC).", "Together these used 53 vCPU-minutes."]}}